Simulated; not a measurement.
{"formula": "GeTe", "space_group": "R3m", "property": "the elastic constants, and the bulk, shear and Young's moduli", "method": {"name": "small strains, starting from the crystal as relaxed in vdW-DF-cx", "program": "VASP 6.6.1", "run_in": "vdW-DF-cx", "as_run": ["VASP strained the relaxed crystal, in vdW-DF-cx."], "by_quantity": ["bulk modulus: vdW-DF-cx, Hill's mean"], "in_general": "The cell is strained slightly along each independent direction, its atoms are relaxed, and the elastic constants are read from the stresses, in the ground state's own method and magnetic order. The moduli are Hill's means for a dense polycrystal at 0 K. They say how a perfect crystal gives at first, and nothing of when it yields or breaks. Our DFT code, VASP or ABINIT gives the forces and stresses, and our own scripts fit the constants to them. Outside our DFT code they also relax the atoms, and they correct VASP's stress for its cutoff."}, "notes": ["VASP strained the relaxed crystal, in vdW-DF-cx."], "caution": "Some of these results are doubtful; see the notes after them.", "values": {"bulk_modulus_in_GPa": 42, "shear_modulus_in_GPa": 31, "Young's_modulus_in_GPa": 75}, "structure": {"cell": {"a": 4.179, "c": 10.567}, "sites": [["Ge", "3a", 0, 0, 0], ["Te", "3a", 0, 0, 0.4745]], "relaxed_in": "vdW-DF-cx", "starting_structure": "a calculated one from the Materials Project"}, "notes_on_the_results": {"notes": ["Elastic constants in GPa (atoms relaxed under strains of about 1%, x along a and y in the plane of a and b): C₁₁ = 102, C₁₂ = 17.4, C₁₃ = 24.9, C₃₃ = 51.3, C₄₄ = 40.1, C₁₄ = −22.7.", "A polycrystal, by Hill's mean: bulk modulus 41.6 GPa, shear modulus 31.5 GPa, Young's modulus 75.4 GPa, Poisson's ratio 0.20. The crystal is so anisotropic that the mean is only a rough guide, since Reuss's and Voigt's bounds put the shear modulus between 25.9 and 37.0 GPa."]}, "run_times": {"this_calculation": ["The learned potential PET-OMat, finite-difference Hessian to precondition DFT's relaxation, 5 runs (2 atoms): 10 to 12 s each on 4 vCPUs (Intel Xeon), summing to 55 s.", "VASP, vdW-DF-cx relaxation in a fixed cell for the elastic constants, 5 runs (2 atoms, 1,024 k-points): from 44 s (2 steps) to 2.1 min (4 steps) on 16 vCPUs, summing to 7.3 min.", "Together these used 2.0 vCPU-hours."]}}